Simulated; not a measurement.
{"formula": "Ge3N4", "space_group": "Fd-3m", "property": "relaxed structure and ground state", "method": {"name": "PBEsol", "program": "dft", "in_general": "The crystal is relaxed with density functional theory in a plane-wave PAW code, using PBEsol, a GGA functional, with spin. DFT starts from a learned potential's guess (PET-MAD or PET-OMat) where that lies near the starting structure, and from the starting structure too where the guess goes far. A few collinear magnetic orders are tried wherever a moment survives, and the relaxation keeps the starting symmetry unless such an order lowers it. All this is at 0 K, for perfectly ordered crystals, without zero-point energy, spin–orbit coupling, a Hubbard U or long-range dispersion forces."}, "structure": {"origin_choice": 2, "cell": {"a": 8.231}, "sites": [["Ge", "8a", 0.125, 0.125, 0.125], ["Ge", "16d", 0.5, 0.5, 0.5], ["N", "32e", 0.2581, 0.2581, 0.2581]], "relaxed_in": "PBEsol", "starting_structure": "a calculated one from the Materials Project", "before_relaxation": {"space_group": "Fd-3m", "origin_choice": 2, "cell": {"a": 8.312}, "sites": [["Ge", "8a", 0.125, 0.125, 0.125], ["Ge", "16d", 0.5, 0.5, 0.5], ["N", "32e", 0.2582, 0.2582, 0.2582]]}}, "values": {"volume_Å3_per_atom": 9.96, "density_g_per_cm3": 6.53, "formation_energy_eV_per_atom": -0.105, "band_gap_eV": 2.12, "least_direct_gap_eV": 2.14, "magnetic_order": "none"}, "notes_on_the_results": {"notes": ["Relaxed Ge₃N₄: space group Fd-3m, 14 atoms in the primitive cell, 9.96 Å³ per atom, 6.53 g/cm³", "Neighbours: Ge1 has 4 N at 1.90 Å [GeN₄ tetrahedron]. Ge2 has 6 N at 1.99 Å [GeN₆ octahedron, angles 86 to 94°]. N has 4 Ge (1 at 1.90 and 3 at 1.99 Å). The shortest Ge–Ge distance is 2.91 Å.", "Formation energy: −0.105 eV per atom, from Ge (space group Fd-3m) and N₂ molecules.", "Magnetism: no moments survive from a start with parallel spins.", "Band gap (PBEsol): 2.12 eV, indirect, from a point near k = (0.56, 0.56, 0) to Γ. The least direct gap is 2.14 eV, at Γ. Here k is in the reciprocal axes of the conventional cell."]}, "run_times": {"this_calculation": ["PBEsol single point, 2 runs (14 atoms): 8 s (4×4×4 k-mesh, spin-polarised) and 8 s (7×7×7 k-mesh) on 4 vCPUs (AMD EPYC).", "PBEsol relaxation (14 atoms, 4×4×4 k-mesh, 4 steps): 15 s on 4 vCPUs (AMD EPYC).", "PBEsol single point with band energies, 2 runs (14 atoms, 4×4×4 k-mesh): 5 s (bands at 33 k-points) and 5 s (bands at 9 k-points) on 4 vCPUs (AMD EPYC).", "Together these used 2.7 vCPU-minutes."]}}